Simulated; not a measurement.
{"formula": "FeZn8", "space_group": "I4/mmm", "property": "magnetic moments under pressure", "method": {"name": "r²SCAN, from cells of slightly less and more volume with the shape and atoms relaxed, at 0 K", "program": "dft", "known_error": "In our tests of r²SCAN on three strongly magnetic metals, the net moment's fall with pressure was within 12% of the measured one in two of them, but three times too small in YFe₂, and in 29 crystals whose d ln m/d ln V was 1 or more, another meta-GGA found no magnetic order in half, and typically differed by a factor of two in the rest."}, "notes": ["The remaining notes are on the crystal's structure and ground state.", "r²SCAN puts the magnetic metals Cr, Fe and Co too low in energy beside many of their compounds, so one that has been made can seem unstable, most of all where that element is among its competing phases.", "r²SCAN can give a metal moments that are too large, or that the real one lacks, and can choose the wrong order."], "caution": "The crystal's structure or ground state is in some doubt; see the notes after the results.", "values": {"log_moment_slope_with_log_volume": 0.98, "hydrostatic_bulk_modulus_GPa": 102}, "structure": {"cell": {"a": 8.053, "c": 3.785}, "sites": [["Fe", "2a", 0, 0, 0], ["Zn", "8h", 0.3351, 0.3351, 0], ["Zn", "8i", 0.3321, 0, 0]], "relaxed_in": "r²SCAN", "starting_structure": "a calculated one from the Alexandria database"}, "ground_state": {"method": "r²SCAN", "program": "dft", "energy_above_hull_meV_per_atom": 39, "magnetic_order": "antiferromagnetic"}, "notes_on_the_results": {"notes": ["With 2% less and more volume (steps of 0.02 in ln V), and the shape and atoms relaxed, in the same magnetic order, the pressure changes by +2.14 and −1.94 GPa, which is a bulk modulus of 102 GPa. Each 1% of volume changes a by 0.32% and c by 0.36%.", "The integral of the spin density's size, which is 0.35 μB per atom, changes by −1.98% when squeezed and by +1.96% when stretched, so d ln m/d ln V is 0.98.", "The remaining notes are on the crystal's structure and ground state.", "The crystal's relaxation began in space group C2/m with 9 atoms in the primitive cell, and ended within 0.03 Å of the higher symmetry of space group I4/mmm.", "In its magnetic order, a distortion strains the crystal by up to 0.3%, which is averaged out in the structure that is given."]}, "run_times": {"this_property": ["r²SCAN relaxation in a fixed cell, 9 runs (18 atoms, 324 k-points, spin-polarised): from 26 s (2 steps) to 89 s (3 steps) on 16 vCPUs, summing to 7.6 min."]}}